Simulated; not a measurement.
{"formula": "Mg3Sb2", "space_group": "P-3m1", "property": "point defect", "of": {"defect": "Mg vacancy", "site": ["Mg", "1a", 0, 0, 0]}, "method": {"name": "HSE06 supercell at one k-point, with the atoms held where r²SCAN+rVV10 left them after a search in PBEsol, and corrected for its size", "program": "VASP 6.6.1, with our DFT code for the band gap and the permittivities, and pydefect 0.10.1 for the correction", "known_error": "This sort of defect wasn't checked systematically, but donors' levels deeper than 0.1 eV were 0.3 eV from measured ones on average, and anion vacancies' 0.5 eV."}, "notes": ["Charges from +2 to −2 were calculated, in a supercell of 50 atoms whose images lie 10.7 Å apart. There, at one mean-value k-point, away from Γ, VASP relaxed 19 defect structures with PBEsol, and then, with r²SCAN+rVV10, the best at each charge that the defect held. A relaxation stops, often at its first step in the second functional, once it is predicted to gain under 4 meV more in the first or 8 meV in the second, and that gain is counted. One that runs out of steps may have up to 50 meV left. The size correction (after Kumagai and Oba) uses a static permittivity of 25 to 27 by axis. Of two sites it is on the one that is lowest at a charge of −2, by 0.08 eV in PBEsol. Its other charges were started only there, and on another site its levels may differ.", "At a charge of 0 or above, the vacancy's holes can bond the anions around it in many ways. So further starting structures brought those anions together, or moved one towards the empty site. The most promising new structures, if any, were also relaxed in r²SCAN+rVV10, and count where it finds them clearly lower. A still lower one isn't ruled out.", "A shallow level's depth isn't the hybrid's own, since the model takes its mass and permittivity from the study in r²SCAN.", "The remaining notes are on the crystal's structure and ground state.", "A real form can lie above another if it is made at high pressure or temperature. DFT can also misrank two forms, as r²SCAN puts rutile above anatase, and hcp Co above bcc.", "Without spin–orbit coupling, a narrow gap in r²SCAN+rVV10 of a compound of Sb, Te, Hg or Tl can be too wide as well as too narrow.", "With spin–orbit coupling a gap in r²SCAN+rVV10 is usually too narrow, so it needn't be nearer the real one than the gap without."], "caution": "Some of these results are doubtful; see the notes after them.", "values": {"host_band_gap_eV": 0.62, "stable_charges": [0, -1, -2], "transition_levels": [{"charges": "0/-1", "above_valence_band_eV": 0.0, "below_conduction_band_eV": 0.62, "kind": "shallow acceptor"}, {"charges": "-1/-2", "above_valence_band_eV": 0.02, "below_conduction_band_eV": 0.6, "kind": "shallow acceptor"}]}, "structure": {"cell": {"a": 4.554, "c": 7.216}, "sites": [["Mg", "1a", 0, 0, 0], ["Mg", "2d", "1/3", "2/3", 0.3666], ["Sb", "2d", "1/3", "2/3", 0.7721]], "relaxed_in": "r²SCAN+rVV10", "starting_structure": "a measured one from the Crystallography Open Database"}, "ground_state": {"method": "r²SCAN+rVV10", "program": "our DFT code", "energy_above_hull_meV_per_atom": 7, "magnetic_order": "none"}, "notes_on_the_results": {"notes": ["VASP then ran HSE06 on two of the defect's structures and on the perfect cell, with the atoms held. Those are the states that were stable in r²SCAN or might become so, and the hybrid hasn't tested any other charge. The valence-band top is the perfect cell's highest level, moved by r²SCAN's step from its k-point to the true top, and the gap of 0.6 eV is HSE06's by our DFT code. These values leave out spin–orbit coupling, which narrows the ground state's gap by 0.12 eV.", "As the Fermi level rises through the gap, the defect's charge goes from 0 to −1, then −2. (0/−1) is shallow: no deeper state of its hole was found, and a hydrogen-like model with a calculated band mass of 0.26 free-electron masses binds it by under 0.01 eV. (−1/−2) is shallow: no deeper state of its hole was found, and a hydrogen-like model with a calculated band mass of 0.26 free-electron masses binds it by roughly 0.022 eV. No positive state was found to be stable in the gap.", "Counting from the valence-band top, the study from r²SCAN+rVV10's energies, in the same gap, has (0/−1) shallow, under 0.01 eV from the valence-band top by a hydrogen-like model; (−1/−2) shallow, about 0.022 eV from the valence-band top by a hydrogen-like model.", "At a charge of −2, its 6 nearest Sb (at first 3.10 Å away) move about 0.1 Å outwards, and its 6 nearest Mg (at first 3.73 Å away) move about 0.15 Å inwards.", "In HSE06 some of the charge is in a band at a charge of −1, so that state is left out.", "These further numbers aren't settled. A state at a charge of −1 isn't counted, since some of the charge is in a band. If it is counted, then by HSE06's own states, at −1 and −2, (−1/−2) lies 0.04 eV above the valence-band top. The energy of so spread a hole depends on the cell. At its one k-point, the perfect crystal's highest filled level lies 0.25 eV below the valence-band top, and the hole gains up to 0.10 eV by exchange with itself.", "The remaining notes are on the crystal's structure and ground state.", "The crystal lies 7 meV per atom above another structure of this formula, one from the Materials Project in space group Ia-3."]}, "run_times": {"this_property": ["Our DFT code, r²SCAN single point, 2 runs (5 atoms): 3 s (100 k-points) and 4 s (320 k-points) on 4 vCPUs (AMD EPYC).", "Our DFT code, r²SCAN single point with band energies, 4 runs (5 atoms): from 4 s (240 k-points, bands at 12 k-points) to 7 s (240 k-points, bands at 118 k-points) on 4 vCPUs (AMD EPYC), summing to 23 s.", "Our DFT code, HSE06 single point with band energies (5 atoms, 144 k-points, bands at 2 k-points): 33 s on 16 vCPUs (AMD EPYC).", "Our DFT code, r²SCAN DFPT Γ-point phonons, permittivity and Born charges with their ground state (5 atoms, 144 k-points, 1,152-point k-mesh for the density and further k-points of its own for the field's response): 46 s on 16 vCPUs (AMD EPYC).", "pydefect, finite-size charge corrections, 18 runs: 2 to 3 s each on 4 vCPUs (AMD EPYC), summing to 44 s.", "Its runs, timed or not, include those on the perfect crystal, and the semilocal search for the defect's structures."]}}